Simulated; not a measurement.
{"defect": "one of the stack's own Si–Si bonds", "passivant": "S", "place": "1.6 Å into the Si₀.₇₅Ge₀.₂₅ from interface 1, strained Si₀.₇₅Ge₀.₂₅(001) under SiO₂", "stack": "SiO₂ on strained Si₀.₇₅Ge₀.₂₅(001)", "series": ["the passivants of one bond (at Si89–Si104, one of the stack's own Si–Si bonds) in a stack of SiO₂ on strained Si₀.₇₅Ge₀.₂₅(001), by the passivant"], "model": "The clean cell has 208 atoms and is 10.9 × 10.9 Å in the plane. It repeats 18 Å of Si₀.₇₅Ge₀.₂₅ and 12 Å of amorphous SiO₂, with no vacuum. In the plane the Si₀.₇₅Ge₀.₂₅ has r²SCAN's lattice constant of Si (a = 5.444 Å). The alloy is ordered, but its atoms that bond to the film's anions are all Si, and so are those that bear H. Its band edges are those of a 16-atom cell of another order, which in r²SCAN lay within 0.06 eV (about 10% of the gap) of the mean of six random 64-atom ones. The film is one small, fully bonded network of about 2.2 g/cm³, which stands in for the glass. The channel's atoms with one, two and three bonds to O number 2, 5 and 2 at interface 1, and 2, 5 and 0 at interface 2. The cell has the bonds of a model of SiO₂ on Si(001). That is one of 48 networks that were annealed by switching bonds under a model of springs, with six H atoms on chosen sorts of site. The learned potential PET-MAD relaxed the lowest, and r²SCAN chose among eight for a low energy, a clean gap, a small field in the channel and a usual density. The cell was aged until 47 anneals and pushes with PET-MAD proposed nothing that r²SCAN put 0.01 eV lower. r²SCAN then relaxed its atoms and its period. A real interface has many local structures, and this is only one. The disorder of so small a cell leaves a built-in field of about 0.5 V/nm in the film, in HSE06, which shifts its levels with depth. The alloy's order has two planes of pure Si and two of half Ge in turn, which a trend with depth will follow. The three planes beside interface 2 have no Ge.", "method": "Plane-wave PAW DFT in our DFT code, with waves that fade out about a cutoff of 510 eV and end at 561, the one k-point (¼, ¼, ¼) and 0.01 eV of Gaussian smearing. The meta-GGA r²SCAN and the screened hybrid HSE06 each relaxed all the atoms, at a fixed lattice. The learned potential PET-MAD, which knows no charge, relaxed 44 starts of the bare defect and 74 with the passivant, and proposed their forms. Rough neutral single points, and then the relaxed states' orbitals, suggested which charges could be stable with the Fermi level between about -1.6 and 2.5 eV on HSE06's scale below. No charge past ±4 was tried, nor past ±2 in a cell that differs from the clean one only by an O atom or an added H. r²SCAN relaxed the likeliest forms, and any that were built by rule, with the charge +2, +1 or 0 when bare and +2, +1, 0, −1 or −2 with the passivant. In each charge that the bare defect or the passivated one held, it also relaxed any new form among the lowest two that another learned potential found from those forms and 32 or more distortions. For the bare and the passivated defect that search had two rounds, whose starts and forms are counted together, repeats included. The second had more and other distortions, and handed up to twice as many forms to r²SCAN. HSE06 relaxed the lowest of them, and further starts. Each charge's lowest state was then solved again with a free spin and a search for lower electronic states. A charge counts only if it stays at the defect, and its periodic images are removed by this study's own solution of Komsa and Pasquarello's model for layered dielectrics. The single points are only of the charges that HSE06 holds. So small a cell can't show a shallow level. A layer's band edges are calculated apart, in the same functional on a k-mesh, and lined up by the potential at its inner atoms. They are the bulk material's, and lack a thin layer's confinement, though a monolayer's are those of the lone sheet. A crystal's have r²SCAN's shift from spin–orbit coupling, which nothing else has, and a glass's lie in the tails of its bands. No energy has vibrations or temperature.", "known_errors": "Against 10 measured activation energies of H₂'s reaction with dangling bonds and of the H's loss, with zero-point terms, HSE06 was 0.35 eV off on average (16% of their size). That missed our marks, but beat predicting no change between like cases. The others' mean misses were: HISS 0.36 eV (17%), r²SCAN 0.39 eV (18%). At the Si and Ge of a channel, its barriers counted from H₂ in the gas were on average 0.33 eV too low (21%), and its energies to free an H atom 0.48 eV too high (18%). Some of the measured barriers count from H₂ dissolved in the oxide, which could move that first error by 0.1 eV (6%) either way. Those are all in Si, SiGe, SiC or SiO₂, and no other material's, passivant's or step's energy was checked. r²SCAN's anharmonic X–H stretches were on average 2.6% from 12 measured ones, some of them on free surfaces. That failed our check, as it did no better between like cases than predicting no change. Against 10 measured levels of dangling bonds at Si and SiC under SiO₂, HSE06 was 0.58 eV off on average (28% of the gap). That failed our check, as it did no better between like cases than predicting no change. On Si its +1/0 levels were on average 0.31 eV too low (28%), and its 0/−1 levels 0.13 eV too high (12%). On SiC those of a C adatom over a second-layer C, which may not be the measured centre, were 2.01 eV too high (62%). Against 46 measured levels of main-group defects in bulk crystals, placed in the middle of such stacks' channels, HSE06 gave a value for 43, and was 0.13 eV off on average (7% of the gap). That missed our marks, but beat predicting no change between like cases. Against 24 measured levels of transition metals placed likewise, HSE06 was 0.18 eV off on average (13% of the gap). That passed our check. Against 9 measured levels in insulators, which are less surely assigned, HSE06 gave a value for 7, and was 0.54 eV off on average (8% of the insulator's calculated gap), mostly too low. That missed our marks, but beat predicting no change between like cases. Against 36 measured valence offsets at insulators, HSE06 was 0.73 eV off on average (36% of their size), mostly too low. That missed our marks, but beat predicting no change between like cases. HSE06's isotropic hyperfine couplings were a median of 22% from 9 measured ones. That missed our marks, but beat predicting no change between like cases. A 4×4 k-mesh moved r²SCAN's formation energies of seven defects by up to 0.03 eV (about 1%) in a stack on Si that is 12 Å wide, and a Si vacancy's by 0.18 eV (about 5%) in one of 11 Å. The search for forms had one round unless the method says two, and it can miss a lower one, above all in a glass. After one round, a harder search put some charge over 0.1 eV lower in r²SCAN in 18 of 70 random defects, by 0.55 eV on average (19% of those formation energies) and up to 1.3. After two, a third round did so in 8 of 50 others, by 0.47 eV on average (23% of those formation energies) and up to 1.0. A state with fewer than two unpaired electrons had our DFT code's light search for lower electronic states, and its standard one lowered none of 180 such states. In 139 defects, VASP's r²SCAN levels on the same structures differed by 0.02 eV on average (0.8% of the first layer's HSE06 gap). In 73 cases drawn at random, a wider search from another seed found a passivated form over 0.1 eV lower in r²SCAN for 21, by up to 3.44 eV (74% of its binding energy). In 69 cases, VASP's r²SCAN binding energy on the same structures differed by 0.03 eV on average (0.5%).", "notes": ["Bare: At a level outside the gap of Si₀.₇₅Ge₀.₂₅, one of the two charges would in time give its carrier to those bands. It stays at the defect here, since this thin cell's gap is wider or its own atoms hold it.", "With the passivant: Other charges were tried only in r²SCAN, which gave none that HSE06 took up. This cell can't show a shallow level."], "conventions": "Edges, levels and orbitals count from each functional's own valence edge of Si₀.₇₅Ge₀.₂₅, where that layer comes nearest to the bare defect. A built-in field makes that edge vary with depth, which moves any energy that changes the charge. A binding energy is what it takes to remove the passivant, and a reaction energy is negative where passivation gives energy off. A solid element has its r²SCAN structure, a dense k-mesh, and no spin unless it's Cr, Mn, Fe, Co or Ni. An energy at an edge or at mid-gap has the Fermi level there in Si₀.₇₅Ge₀.₂₅, and each defect in its lowest held charge. Atoms keep their numbers in the clean stack, added ones follow those, and z runs across the layers. Each near atom is at its periodic image nearest the defect, so a bond may cross the cell's edge. An IAO charge is an atom's charge in our DFT code's intrinsic atomic orbitals.", "band_edges_eV": {"HSE06": {"Si₀.₇₅Ge₀.₂₅": {"valence": 0.0, "conduction": 0.91}, "amorphous SiO₂": {"valence": -3.74, "conduction": 3.73}}, "HISS": {"Si₀.₇₅Ge₀.₂₅": {"valence": 0.0, "conduction": 1.17}, "amorphous SiO₂": {"valence": -4.26, "conduction": 4.28}}, "TASK": {"Si₀.₇₅Ge₀.₂₅": {"valence": 0.0, "conduction": 0.84}, "amorphous SiO₂": {"valence": -3.56, "conduction": 4.93}}, "r²SCAN": {"Si₀.₇₅Ge₀.₂₅": {"valence": 0.0, "conduction": 0.57}, "amorphous SiO₂": {"valence": -3.14, "conduction": 3.22}}, "G₀W₀ from HSE06, in the bulk crystal, on HSE06's scale, with no like correction to the defect's levels": {"known_error": "G₀W₀'s edges aren't shown to be better than the hybrids'. It has no vertex terms or vibrations, its gap of Si is 1.41 eV, or 26% over the 1.12 measured at room temperature, and a start from r²SCAN made seven crystals' gaps 6 to 15% narrower.", "Si₀.₇₅Ge₀.₂₅": {"valence": -0.55, "conduction": 0.63}}}, "binding_energy_eV": {"against a free S atom": {"with both in charge 0": {"HSE06": 3.5, "HISS": 3.47, "r²SCAN": 3.64}, "at the valence edge": {"HSE06": 3.5, "HISS": 3.47, "r²SCAN": 3.64}, "at mid-gap": {"HSE06": 3.5, "HISS": 3.47, "r²SCAN": 3.64}, "at the conduction edge": {"HSE06": 3.5, "HISS": 3.47, "r²SCAN": 3.64}}}, "reaction_energy_at_mid-gap_eV": {"exchanging atoms with orthorhombic S₈": {"HSE06": -0.65, "HISS": -0.78, "r²SCAN": -0.69}, "from H₂S, giving off H₂": {"HSE06": -0.23, "HISS": -0.28, "r²SCAN": -0.41}}, "effect on the gap of Si₀.₇₅Ge₀.₂₅": {"bare, it is neutral across the gap; with the passivant, it is neutral across the gap": ["HSE06", "HISS", "r²SCAN"]}, "lowest_held_charges_as_the_Fermi_level_rises_through_that_gap": {"bare": {"HSE06": ["0"], "HISS": ["0"], "TASK": ["0"], "r²SCAN": ["0"]}, "passivated": {"HSE06": ["0"], "HISS": ["0"], "r²SCAN": ["0"]}}, "charge_transition_levels_eV": {"bare": {"+2/+1, which are never the lowest together in HSE06": {"HSE06": -0.3, "HISS": -0.19, "TASK": -0.76, "r²SCAN": -0.55}, "+2/0": {"HSE06": -0.71, "HISS": -0.61, "TASK": -1.23, "r²SCAN": -0.93}, "+1/0, which are never the lowest together in HSE06": {"HSE06": -1.12, "HISS": -1.02, "TASK": -1.71, "r²SCAN": -1.32}}, "passivated": "No deep level was found."}, "agreement_of_the_functionals": {"spread_of_the_binding_energy_at_mid-gap": "0.17 eV, or 5% of HSE06's binding energy", "all_give_the_reaction_with_the_elements_one_sign": true, "all_give_one_effect_on_the_gap": true}, "bare_at_mid-gap_in_HSE06": [{"charge": "0", "net_spin_moment_mu_B": 0, "atoms": [{"atom": "Si89", "bonds_angstrom": {"O107": 1.637, "Si83": 2.313, "Si104": 2.333, "Si86": 2.338}, "bond_angles_degrees": [101.9, 103.6, 106.2, 111.6, 112.7, 119.8], "iao_charge": 0.47, "iao_charge_in_the_clean_stack": 0.47}, {"atom": "Si104", "bonds_angstrom": {"O196": 1.64, "O144": 1.649, "Si96": 2.308, "Si89": 2.333}, "bond_angles_degrees": [104.4, 107.1, 107.2, 108.5, 109.8, 119.6], "iao_charge": 1.03, "iao_charge_in_the_clean_stack": 1.03}], "distances_across_the_defect_angstrom": {"Si89–Si104": 2.33}, "largest_move_of_a_host_atom_angstrom": {"within 5 Å": 0.0, "beyond": 0.01}, "included_correction_for_periodic_images_eV": 0.0}], "passivated_in_HSE06": [{"charge": "0", "net_spin_moment_mu_B": 0, "atoms": [{"atom": "S209", "bonds_angstrom": {"Si89": 2.119, "Si104": 2.123}, "bond_angles_degrees": [113.3], "iao_charge": -0.44}, {"atom": "Si89", "bonds_angstrom": {"O107": 1.611, "S209": 2.119, "Si83": 2.285, "Si86": 2.3}, "bond_angles_degrees": [92.9, 110.6, 111.1, 111.4, 111.7, 117.6], "iao_charge": 0.74, "iao_charge_in_the_clean_stack": 0.47}, {"atom": "Si104", "bonds_angstrom": {"O144": 1.629, "O196": 1.633, "S209": 2.123, "Ge103": 2.339}, "bond_angles_degrees": [100.4, 101.3, 106.3, 110.7, 116.4, 119.1], "iao_charge": 1.21, "iao_charge_in_the_clean_stack": 1.03}, {"atom": "Ge95", "bonds_angstrom": {"Si84": 2.367, "Si98": 2.374, "Si85": 2.385, "Si96": 2.405}, "bond_angles_degrees": [95.2, 101.5, 103.1, 108.6, 115.2, 133.5], "iao_charge": -0.24, "iao_charge_in_the_clean_stack": -0.18}, {"atom": "Ge103", "bonds_angstrom": {"Si104": 2.339, "Si105": 2.351, "Si125": 2.401, "Si96": 2.404}, "bond_angles_degrees": [92.9, 106.2, 107.8, 110.5, 115.2, 121.4], "iao_charge": -0.39, "iao_charge_in_the_clean_stack": -0.24}, {"atom": "Si96", "bonds_angstrom": {"Si87": 2.4, "Ge103": 2.404, "Ge95": 2.405, "Si88": 2.411}, "bond_angles_degrees": [97.5, 106.1, 108.5, 108.8, 109.5, 125.5], "iao_charge": 0.08, "iao_charge_in_the_clean_stack": -0.08}], "distances_across_the_defect_angstrom": {"Si89–Si104": 3.54}, "new_bonds_angstrom": {"Si89–S209": 2.12, "Ge95–Si96": 2.41, "Ge103–Si104": 2.34, "Si104–S209": 2.12}, "broken_bonds_angstrom": {"Si89–Si104": 3.54, "Ge95–Ge103": 3.62, "Si96–Si104": 3.44}, "largest_move_of_a_host_atom_angstrom": {"within 5 Å": 1.1, "beyond": 0.4}, "included_correction_for_periodic_images_eV": 0.0, "near_atoms_angstrom": {"S209": [-0.03, -0.69, -0.35], "Si89": [1.05, 0.96, -1.12], "Si104": [-1.03, -0.27, 1.47], "O144": [-1.56, 1.27, 1.49], "O107": [1.85, 1.74, 0.04], "O196": [0.13, -0.64, 2.57], "Si86": [-0.34, 2.36, -2.29], "Si83": [2.46, -0.38, -2.33], "Si96": [-2.4, -2.41, -0.84], "Si101": [-2.62, 2.32, 0.76], "Ge103": [-2.58, -2.02, 1.53], "Si97": [1.78, 3.03, 1.01], "Si131": [0.88, -2.05, 2.97], "Si87": [-3.12, -0.44, -2.0], "Si88": [-0.42, -3.18, -1.98], "O190": [2.11, -2.43, 1.98], "Si78": [-1.72, 0.87, -3.44], "Si75": [0.93, -1.78, -3.43], "O191": [-0.13, -3.33, 2.96], "Si125": [-1.74, -3.6, 3.12], "O174": [-4.25, 0.27, 3.02], "Si105": [-4.64, -1.13, 2.24], "Si74": [3.9, 1.09, -3.44], "Ge95": [-4.13, -4.07, -1.01], "Si85": [-2.98, 5.05, -2.13], "Si84": [5.1, -2.98, -2.29], "Si98": [5.25, -5.02, 0.55]}}], "higher_forms_with_the_passivant": {"charge 0": {"r²SCAN": [{"eV_higher": 0.89, "net_spin_moment_mu_B": 0, "new_bonds_angstrom": {"Si89–S209": 2.11, "Si104–S209": 2.08}, "broken_bonds_angstrom": {"Si89–Si104": 3.26}}]}}, "charges_tried_and_not_held_with_the_passivant": {"r²SCAN": {"+2": "a hole lay in the stack's own filled states, wholly or in part", "+1": "a hole lay in the stack's own filled states, wholly or in part", "−1": "an electron lay in the stack's own empty states, wholly or in part", "−2": "an electron lay in the stack's own empty states, wholly or in part"}}, "run_times": ["r²SCAN relaxation in our DFT code, 16 runs (208 atoms): 37 to 334 s each on 16 vCPUs (AMD EPYC, Intel Xeon).", "search of the defect's forms with the learned potential PET-MAD, 4 runs (208 to 209 atoms): 158 to 334 s each on 16 vCPUs (AMD EPYC, Intel Xeon).", "r²SCAN single point with a search for lower states in our DFT code, 7 runs (208 atoms): 97 to 326 s each on 16 vCPUs (AMD EPYC, Intel Xeon).", "r²SCAN rough single points on the proposed forms in our DFT code, 7 runs (208 to 209 atoms): 20 to 113 s each on 16 vCPUs (AMD EPYC, AMD EPYC 9755, Intel Xeon, Intel Xeon Platinum 8488C).", "relaxations with a learned potential, and not DFT, 8 runs (208 to 209 atoms): 3 to 13 s each on one shared H100.", "HSE06 relaxation in our DFT code, 2 runs (208 atoms): 221 to 522 s each on 16 vCPUs (AMD EPYC, Intel Xeon).", "HSE06 single point with a search for lower states in our DFT code, 2 runs (208 to 209 atoms): 30 to 34 s each on one H100.", "HSE06 relaxation in our DFT code, 3 runs (208 atoms): 15 to 25 s each on one H200.", "HSE06 single point with a search for lower states in our DFT code, 3 runs (208 atoms): 27 to 33 s each on one H200.", "HISS single point with a search for lower states in our DFT code, 4 runs (208 atoms): 42 to 58 s each on one H200.", "TASK single point with a search for lower states in our DFT code, 4 runs (208 atoms): 90 to 202 s each on 16 vCPUs (AMD EPYC, Intel Xeon).", "r²SCAN relaxation in our DFT code, 12 runs (208 to 209 atoms): 11 to 26 s each on one H100.", "r²SCAN single point with a search for lower states in our DFT code (209 atoms): 11 s on one H100.", "HSE06 relaxation in our DFT code (209 atoms): 16 s on one H100.", "HISS single point with a search for lower states in our DFT code (209 atoms): 46 s on one H100."]}